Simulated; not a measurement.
{"series": "on hydroxylated α-Al₂O₃(0001), with 15.3 bridging OH per nm²: BCl₃ loses one Cl after another, the first as it arrives from the gas", "what_changes": "the number of ligands already lost", "about": "These values are gathered from the members' own records, and the series may have further members that aren't given here. A pair of members is compared in the methods that have both. The methods disagree on it if two put it in opposite orders, each by more than any stated margin, and it's otherwise too close to tell if one is within that margin. Signs are counted likewise. A percentage is null where the mean size is within the margin. Agreement between methods doesn't show that they're right.", "quantities": [{"quantity": "the barrier from the lowest earlier minimum on the surface to the saddle, in eV", "methods_and_checks": ["Plane-wave PAW DFT on slabs in the DFT code, with no zero-point terms. A learned potential proposed the structures, r²SCAN+rVV10 converged them, and any other method is a single point on those. This sort of step missed our check against measurements. Against 4 measured apparent activation energies, of silanes with silica's OH and of water with Al–CH₃, with zero-point terms added, r²SCAN+rVV10 was off by 0.27 eV on average (31% of their mean size), and too low in 2. On the same structures the error was 0.26 eV (30%) in HSE06-D3(BJ), 0.28 eV (33%) in rev-vdW-DF2, 0.48 eV (56%) in RPBE. Of 5 differences over 0.3 eV between those cases, r²SCAN+rVV10 had the right sign in 3, and was off by 0.45 eV (55%) on average. One reference was measured in supercritical CO₂, and one is our slope through two measured rates. No barrier of a metal precursor, or on a nitride, was checked. As a rough test of energies, one molecule's ligand exchanges in r²SCAN+rVV10 released this share of a whole cycle's measured heat, which includes the film's condensation: 72% for Al₂O₃. RPBE has no dispersion term, so can put a state that dispersion binds, as it does a large adsorbed molecule, far too high. The methods' agreement is therefore also counted without it."], "members": [{"member": "0", "note": "Its own record lists a doubt.", "r²SCAN+rVV10": 0.35, "HSE06-D3(BJ)": 0.4, "rev-vdW-DF2": 0.28, "RPBE": 0.38, "ωB97M-V": 0.43}, {"member": "1", "r²SCAN+rVV10": 0.47, "HSE06-D3(BJ)": 0.45, "rev-vdW-DF2": 0.43, "RPBE": 0.57, "ωB97M-V": 0.51}, {"member": "2", "r²SCAN+rVV10": 0.22, "HSE06-D3(BJ)": 0.23, "rev-vdW-DF2": 0.19, "RPBE": 0.17, "ωB97M-V": 0.25}], "agreement": {"margin": 0.03, "all methods but RPBE": {"on_each_member's_sign": {"agree": 3, "disagree": 0}, "on_each_pair's_order": {"agree": 3, "disagree": 0}}, "all methods": {"on_each_member's_sign": {"agree": 3, "disagree": 0}, "on_each_pair's_order": {"agree": 3, "disagree": 0}}, "HSE06-D3(BJ) against r²SCAN+rVV10": {"on_each_member's_sign": {"agree": 3, "disagree": 0}, "on_each_pair's_order": {"agree": 3, "disagree": 0}, "mean_difference": 0.0133, "mean_absolute_difference_as_percent_of_the_mean_size": 7.7, "mean_absolute_difference_in_changes_between_members_as_percent_of_their_mean_size": 28.0}, "rev-vdW-DF2 against r²SCAN+rVV10": {"on_each_member's_sign": {"agree": 3, "disagree": 0}, "on_each_pair's_order": {"agree": 3, "disagree": 0}, "mean_difference": -0.0467, "mean_absolute_difference_as_percent_of_the_mean_size": 13.5, "mean_absolute_difference_in_changes_between_members_as_percent_of_their_mean_size": 16.0}, "ωB97M-V against r²SCAN+rVV10": {"on_each_member's_sign": {"agree": 3, "disagree": 0}, "on_each_pair's_order": {"agree": 3, "disagree": 0}, "mean_difference": 0.05, "mean_absolute_difference_as_percent_of_the_mean_size": 14.4, "mean_absolute_difference_in_changes_between_members_as_percent_of_their_mean_size": 20.0}, "RPBE against r²SCAN+rVV10": {"on_each_member's_sign": {"agree": 3, "disagree": 0}, "on_each_pair's_order": {"agree": 3, "disagree": 0}, "mean_difference": 0.0267, "mean_absolute_difference_as_percent_of_the_mean_size": 17.3, "mean_absolute_difference_in_changes_between_members_as_percent_of_their_mean_size": 60.0}}}, {"quantity": "the largest rise on the whole way from the reactants to the products, any desorption included, in eV", "methods_and_checks": ["Plane-wave PAW DFT on slabs in the DFT code, with no zero-point terms. A learned potential proposed the structures, r²SCAN+rVV10 converged them, and any other method is a single point on those. This sort of step missed our check against measurements. Against 4 measured apparent activation energies, of silanes with silica's OH and of water with Al–CH₃, with zero-point terms added, r²SCAN+rVV10 was off by 0.27 eV on average (31% of their mean size), and too low in 2. On the same structures the error was 0.26 eV (30%) in HSE06-D3(BJ), 0.28 eV (33%) in rev-vdW-DF2, 0.48 eV (56%) in RPBE. Of 5 differences over 0.3 eV between those cases, r²SCAN+rVV10 had the right sign in 3, and was off by 0.45 eV (55%) on average. One reference was measured in supercritical CO₂, and one is our slope through two measured rates. No barrier of a metal precursor, or on a nitride, was checked. As a rough test of energies, one molecule's ligand exchanges in r²SCAN+rVV10 released this share of a whole cycle's measured heat, which includes the film's condensation: 72% for Al₂O₃. RPBE has no dispersion term, so can put a state that dispersion binds, as it does a large adsorbed molecule, far too high. The methods' agreement is therefore also counted without it."], "members": [{"member": "0", "note": "Its own record lists a doubt.", "r²SCAN+rVV10": 0.77, "HSE06-D3(BJ)": 0.85, "rev-vdW-DF2": 0.71, "RPBE": 0.38, "ωB97M-V": 0.75}, {"member": "1", "r²SCAN+rVV10": 0.63, "HSE06-D3(BJ)": 0.63, "rev-vdW-DF2": 0.59, "RPBE": 0.57, "ωB97M-V": 0.52}, {"member": "2", "r²SCAN+rVV10": 0.54, "HSE06-D3(BJ)": 0.55, "rev-vdW-DF2": 0.49, "RPBE": 0.17, "ωB97M-V": 0.44}], "agreement": {"margin": 0.03, "all methods but RPBE": {"on_each_member's_sign": {"agree": 3, "disagree": 0}, "on_each_pair's_order": {"agree": 3, "disagree": 0}}, "all methods": {"on_each_member's_sign": {"agree": 3, "disagree": 0}, "on_each_pair's_order": {"agree": 2, "disagree": 1}}, "HSE06-D3(BJ) against r²SCAN+rVV10": {"on_each_member's_sign": {"agree": 3, "disagree": 0}, "on_each_pair's_order": {"agree": 3, "disagree": 0}, "mean_difference": 0.03, "mean_absolute_difference_as_percent_of_the_mean_size": 4.6, "mean_absolute_difference_in_changes_between_members_as_percent_of_their_mean_size": 34.8}, "rev-vdW-DF2 against r²SCAN+rVV10": {"on_each_member's_sign": {"agree": 3, "disagree": 0}, "on_each_pair's_order": {"agree": 3, "disagree": 0}, "mean_difference": -0.05, "mean_absolute_difference_as_percent_of_the_mean_size": 7.7, "mean_absolute_difference_in_changes_between_members_as_percent_of_their_mean_size": 8.7}, "ωB97M-V against r²SCAN+rVV10": {"on_each_member's_sign": {"agree": 3, "disagree": 0}, "on_each_pair's_order": {"agree": 3, "disagree": 0}, "mean_difference": -0.0767, "mean_absolute_difference_as_percent_of_the_mean_size": 11.9, "mean_absolute_difference_in_changes_between_members_as_percent_of_their_mean_size": 39.1}, "RPBE against r²SCAN+rVV10": {"on_each_member's_sign": {"agree": 3, "disagree": 0}, "on_each_pair's_order": {"agree": 2, "disagree": 1}, "mean_difference": -0.273, "mean_absolute_difference_as_percent_of_the_mean_size": 42.3, "mean_absolute_difference_in_changes_between_members_as_percent_of_their_mean_size": 143.5}}}, {"quantity": "the reaction energy, in eV", "methods_and_checks": ["Plane-wave PAW DFT on slabs in the DFT code, with no zero-point terms. A learned potential proposed the structures, r²SCAN+rVV10 converged them, and any other method is a single point on those. This sort of step missed our check against measurements. Against 4 measured apparent activation energies, of silanes with silica's OH and of water with Al–CH₃, with zero-point terms added, r²SCAN+rVV10 was off by 0.27 eV on average (31% of their mean size), and too low in 2. On the same structures the error was 0.26 eV (30%) in HSE06-D3(BJ), 0.28 eV (33%) in rev-vdW-DF2, 0.48 eV (56%) in RPBE. Of 5 differences over 0.3 eV between those cases, r²SCAN+rVV10 had the right sign in 3, and was off by 0.45 eV (55%) on average. One reference was measured in supercritical CO₂, and one is our slope through two measured rates. No barrier of a metal precursor, or on a nitride, was checked. As a rough test of energies, one molecule's ligand exchanges in r²SCAN+rVV10 released this share of a whole cycle's measured heat, which includes the film's condensation: 72% for Al₂O₃. RPBE has no dispersion term, so can put a state that dispersion binds, as it does a large adsorbed molecule, far too high. The methods' agreement is therefore also counted without it."], "members": [{"member": "0", "note": "Its own record lists a doubt.", "r²SCAN+rVV10": -0.72, "HSE06-D3(BJ)": -0.8, "rev-vdW-DF2": -0.69, "RPBE": -0.13, "ωB97M-V": -0.79}, {"member": "1", "r²SCAN+rVV10": -0.09, "HSE06-D3(BJ)": -0.1, "rev-vdW-DF2": -0.21, "RPBE": -0.52, "ωB97M-V": -0.17}, {"member": "2", "r²SCAN+rVV10": 0.39, "HSE06-D3(BJ)": 0.43, "rev-vdW-DF2": 0.28, "RPBE": -0.15, "ωB97M-V": 0.34}], "agreement": {"margin": 0.03, "all methods but RPBE": {"on_each_member's_sign": {"agree": 3, "disagree": 0}, "on_each_pair's_order": {"agree": 3, "disagree": 0}}, "all methods": {"on_each_member's_sign": {"agree": 2, "disagree": 1}, "on_each_pair's_order": {"agree": 1, "disagree": 1, "too_close_to_tell": 1}}, "HSE06-D3(BJ) against r²SCAN+rVV10": {"on_each_member's_sign": {"agree": 3, "disagree": 0}, "on_each_pair's_order": {"agree": 3, "disagree": 0}, "mean_difference": -0.0167, "mean_absolute_difference_as_percent_of_the_mean_size": 10.8, "mean_absolute_difference_in_changes_between_members_as_percent_of_their_mean_size": 10.8}, "rev-vdW-DF2 against r²SCAN+rVV10": {"on_each_member's_sign": {"agree": 3, "disagree": 0}, "on_each_pair's_order": {"agree": 3, "disagree": 0}, "mean_difference": -0.0667, "mean_absolute_difference_as_percent_of_the_mean_size": 21.7, "mean_absolute_difference_in_changes_between_members_as_percent_of_their_mean_size": 13.5}, "ωB97M-V against r²SCAN+rVV10": {"on_each_member's_sign": {"agree": 3, "disagree": 0}, "on_each_pair's_order": {"agree": 3, "disagree": 0}, "mean_difference": -0.0667, "mean_absolute_difference_as_percent_of_the_mean_size": 16.7, "mean_absolute_difference_in_changes_between_members_as_percent_of_their_mean_size": 2.7}, "RPBE against r²SCAN+rVV10": {"on_each_member's_sign": {"agree": 2, "disagree": 1}, "on_each_pair's_order": {"agree": 1, "disagree": 1, "too_close_to_tell": 1}, "mean_difference": -0.127, "mean_absolute_difference_as_percent_of_the_mean_size": 130.0, "mean_absolute_difference_in_changes_between_members_as_percent_of_their_mean_size": 101.8}}}]}